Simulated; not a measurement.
{"formula": "Y3In3ZrSe8", "space_group": "R-3m", "property": "electronic permittivity and Born charges", "method": {"name": "HSE06 perturbation theory, with the ions held, on the structure from r²SCAN+rVV10", "program": "dft", "known_error": "In our tests of HSE06 on 19 crystals without moments, the electronic permittivity was typically 2% from the measured one, and at worst 35% too low."}, "notes": ["The structure's stability wasn't tested in HSE06."], "caution": "Some of these results are doubtful; see the notes after them.", "structure": {"cell": {"a": 8.073, "c": 22.926}, "sites": [["Y", "9d", 0.5, 0, 0.5], ["In", "9e", 0.5, 0, 0], ["Zr", "3b", 0, 0, 0.5], ["Se", "6c", 0, 0, 0.2372], ["Se", "18h", 0.1591, 0.8409, 0.5689]], "relaxed_in": "r²SCAN+rVV10", "starting_structure": "a calculated one from the Alexandria database"}, "values": {"electronic_permittivity": null, "refractive_index": null, "principal_refractive_indices": null, "birefringence": null, "reflectance_below_the_gap": null, "electronic_polarisability_Å3_per_formula_unit": null, "electronic_permittivity_tensor": null, "born_charges_e": null}, "ground_state": {"method": "r²SCAN+rVV10", "program": "dft", "energy_above_hull_meV_per_atom": 34, "magnetic_order": "none"}, "notes_on_the_results": {"notes": ["The numbers that follow are only as calculated, and are too unsure to count as results. The response to a field didn't converge with the k-points of our usual mesh, and no finer one was run.", "Electronic permittivity ε∞, with the ions held: 7.45 in the plane of a and b and 8.82 along c, with a mean of 7.91. Well below the gap and above the vibrations, the mean gives a refractive index of 2.812, and the birefringence is 0.241, with the higher index for a field along c.", "Born charges in e, as means over directions: Y +3.65 (principal values +1.93, +3.75 and +5.28), In +2.45 (principal values +1.39, +2.03 and +3.93), Zr +4.71 (principal values +4.20, +4.96 and +4.96), Se1 −2.98, Se2 −2.85.", "Where the gap without exact exchange is narrow or closed, as it is here, HSE06's electronic permittivity can be far off.", "The remaining notes are on the crystal's structure and ground state.", "In r²SCAN+rVV10, a gap as narrow as this crystal's is often half the real one, or less."]}, "run_times": {"this_property": ["HSE06 single point (15 atoms, 25 k-points): 17 s on 16 vCPUs (Intel Xeon).", "HSE06 DFPT permittivity and Born charges with their ground state (15 atoms, 25 k-points): 11 min on 32 vCPUs (Intel Xeon).", "Together these used 5.9 vCPU-hours."]}}